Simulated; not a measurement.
{"formula": "Ba3V2O8", "space_group": "R-3m", "property": "band gap under pressure", "method": {"name": "r²SCAN, from cells of slightly less and more volume with the shape and atoms relaxed, at 0 K", "program": "dft", "known_error": "In our tests of r²SCAN on nine mostly stiff crystals without moments, the gap's dE/d ln V was on average 1.0 eV from the measured one and its dE/dP 7 meV per GPa, though a soft crystal's error per GPa can be many times that."}, "notes": ["The remaining notes are on the crystal's structure and ground state.", "In our tests on thirteen oxides of pentavalent V, the gap in r²SCAN was from 13% narrower than the measured one to 30% wider, and more often wider."], "structure": {"cell": {"a": 5.79, "c": 21.345}, "sites": [["Ba", "3a", 0, 0, 0], ["Ba", "6c", 0, 0, 0.2051], ["V", "6c", 0, 0, 0.4072], ["O", "6c", 0, 0, 0.3277], ["O", "18h", 0.161, 0.839, 0.5657]], "relaxed_in": "r²SCAN", "starting_structure": "a measured one from the Crystallography Open Database"}, "values": {"gap_slope_with_pressure_meV_per_GPa": 16.8, "gap_slope_with_log_volume_eV": -1.31, "least_direct_gap_slope_with_log_volume_eV": -1.28, "hydrostatic_bulk_modulus_GPa": 77.9}, "ground_state": {"method": "r²SCAN", "program": "dft", "energy_above_hull_meV_per_atom": 0, "band_gap_eV": 4.19, "magnetic_order": "none"}, "notes_on_the_results": {"notes": ["With 2% less and more volume (steps of 0.02 in ln V), and the shape and atoms relaxed, the pressure changes by +1.64 and −1.48 GPa, which is a bulk modulus of 77.9 GPa. Each 1% of volume changes a by 0.40% and c by 0.20%.", "The r²SCAN gap changes by +27 meV when squeezed and by −26 meV when stretched, so dE/d ln V is −1.31 eV and dE/dP is 16.8 meV per GPa.", "The least direct gap changes by +26 meV when squeezed and by −26 meV when stretched, so its dE/d ln V is −1.28 eV and its dE/dP is 16.5 meV per GPa."]}, "run_times": {"this_property": ["r²SCAN relaxation in a fixed cell, 5 runs (13 atoms, 196 k-points): from 4 s (1 step) to 18 s (7 steps) on 16 vCPUs (AMD EPYC), summing to 51 s.", "r²SCAN single point with band energies, 3 runs (13 atoms, bands at 27 k-points): from 11 s to 12 s (both of those: 4×4×4 k-mesh) on 4 vCPUs (Intel Xeon), summing to 34 s.", "Together these used 16 vCPU-minutes."]}}